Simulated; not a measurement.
{"formula": "C8H12O4", "space_group": "P-1", "property": "refractive index and optical absorption", "method": {"name": "r²SCAN+rVV10 by independent particles, moved to HSE06's gap, without excitons, local fields, phonons or spin–orbit coupling", "program": "dft", "known_error": "In our tests on three crystals of molecules or rare-gas atoms the refractive index was 6 to 9% too high, partly because their relaxed cells are denser than the measured ones."}, "notes": ["Local fields, which are strong in a molecule or a molecular ion, would lower the index most along its bonds, and can halve the birefringence, though they hardly changed a carbonate's.", "The onsets rest on HSE06's gap, which is too narrow in such crystals, and leave out excitons, which lower a real edge and so take back much of that error, or reverse it. In our two tests, that gap lay 0.3 and 0.4 eV above the measured edge of absorption.", "Coordinates of k are in the reciprocal axes of the conventional cell.", "The remaining notes are on the crystal's structure and ground state.", "In a crystal of molecules, the gap in r²SCAN+rVV10 was typically 35 to 45% narrower than by G₀W₀ in our tests."], "caution": "The crystal's structure or ground state is in some doubt; see the notes after the results.", "values": {"refractive_index_at_long_wavelengths": 1.62, "electronic_permittivity": 2.63, "refractive_index_at_589_nm": 1.64, "refractive_index_at_589_nm_by_polarisation": {"at 44° from b": 1.56, "at 53° from a": 1.62, "at 49° from b": 1.73}, "birefringence_at_long_wavelengths": 0.16, "birefringence_at_589_nm": 0.168, "abbe_number": 60, "onset_of_direct_absorption_at_1_per_μm_eV": 5.23, "onset_above_band_gap_eV": 0.23, "onset_of_direct_absorption_at_10_per_μm_eV": 6.3, "direct_absorption_at_589_nm_per_μm": 0, "efficiency_of_an_ideal_solar_cell_0.5_μm_thick_by_direct_absorption_percent": 0.0}, "structure": {"cell": {"a": 5.651, "b": 5.908, "c": 6.175, "alpha": 92.59, "beta": 111.23, "gamma": 100.25}, "sites": [["C", "2i", 0.0915, 0.2331, 0.4637], ["C", "2i", 0.1654, 0.2293, 0.8833], ["C", "2i", 0.1913, 0.8759, 0.654], ["C", "2i", 0.2453, 0.1421, 0.6877], ["H", "2i", 0.041, 0.8312, 0.1538], ["H", "2i", 0.2088, 0.4182, 0.9104], ["H", "2i", 0.2701, 0.8109, 0.8227], ["H", "2i", 0.2766, 0.165, 0.0438], ["H", "2i", 0.2903, 0.8237, 0.5426], ["H", "2i", 0.4615, 0.6336, 0.322], ["O", "2i", 0.1973, 0.3938, 0.3921], ["O", "2i", 0.4855, 0.7766, 0.253]], "relaxed_in": "r²SCAN+rVV10", "starting_structure": "a measured one from the Crystallography Open Database"}, "ground_state": {"method": "r²SCAN+rVV10", "program": "dft", "energy_above_hull_meV_per_atom": 175, "magnetic_order": "none"}, "notes_on_the_results": {"notes": ["Every transition is moved up by 1.35 eV, which makes the least direct gap 5.05 eV, as in HSE06. The band gap in HSE06 is 5.00 eV, and without phonons nothing is absorbed between the two.", "The transition across r²SCAN+rVV10's least direct gap, at a point near k = (0.34, 0.06, 0.15), is weak: its Kane energy 2|p|²/m is 0.03 eV, as a mean over polarisations. The first transition at that point whose mean Kane energy is 1 eV or more lies 2.84 eV higher.", "Some polarisation reaches 1 per μm at 5.06 eV, and at 5.83 eV all of them do, a spread of 0.77 eV. The first polarisation lies at 21° from c and the last at 22° from b, 88° apart.", "Up to 12 eV, the mean ε₂, smoothed by 0.1 eV, has peaks of 0.64 at 6.4 eV, 1.4 at 8.2 eV and 2.4 at 9.3 eV.", "The remaining notes are on the crystal's structure and ground state.", "Its volume ends 8% smaller than in the measured structure from which it began. The calculation leaves out thermal and zero-point expansion.", "Another structure of this formula, in space group P2_1/c, made of separate C₄H₆O₂ molecules, lies 16 meV per atom below the crystal."]}, "run_times": {"this_property": ["HSE06 single point with band energies (24 atoms, 36 k-points, bands at 9 k-points): 27 s on 16 vCPUs (Intel Xeon).", "r²SCAN+rVV10 single point with independent-particle optics (24 atoms, 96 k-points, 24-point k-mesh for the optics, 86 bands, k·p interpolation between the k-points): 10 s on 16 vCPUs (AMD EPYC).", "r²SCAN+rVV10 single point with independent-particle optics (24 atoms, 96 k-points, 1 k-point for the optics, 35 empty bands): 13 s on 16 vCPUs (Intel Xeon).", "Together these used 13 vCPU-minutes."]}}